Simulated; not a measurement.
{"formula": "Al17O21N3", "space_group": "P1", "property": "point defect", "of": {"defect": "O vacancy", "site": ["O", "1a", 0.8399, 0.5764, 0.8219]}, "method": {"name": "r²SCAN supercell at one k-point, searched from several starting structures in PBEsol, corrected for its size, and set against HSE06's band edges", "program": "VASP 6.6.1, with our DFT code for the band edges and the permittivity, and pydefect 0.10.1 for the correction", "known_error": "Seven anion vacancies' levels were 0.6 eV from measured ones on average; formation energies were 0.5 eV off for Schottky and Frenkel pairs, nearly all in halides, and a like calculation of neutral oxygen vacancies was 0.8 eV off."}, "notes": ["The remaining notes are on the crystal's structure and ground state.", "The gap in r²SCAN is typically 20 to 30% too narrow, by our tests."], "caution": "Some of these results are doubtful; see the notes after them.", "structure": {"cell": {"a": 5.656, "b": 7.923, "c": 9.643, "alpha": 66.24, "beta": 73, "gamma": 89.6}, "sites": [["Al", "1a", 0, 0, 0], ["Al", "1a", 0.0035, 0.9971, 0.5058], ["Al", "1a", 0.0824, 0.7012, 0.8335], ["Al", "1a", 0.1705, 0.1707, 0.6706], ["Al", "1a", 0.1809, 0.6571, 0.1637], ["Al", "1a", 0.2632, 0.6252, 0.5082], ["Al", "1a", 0.3358, 0.3366, 0.8489], ["Al", "1a", 0.3517, 0.3309, 0.3306], ["Al", "1a", 0.419, 0.0327, 0.1677], ["Al", "1a", 0.5026, 0.9963, 0.5072], ["Al", "1a", 0.5951, 0.9652, 0.8413], ["Al", "1a", 0.6521, 0.6619, 0.6833], ["Al", "1a", 0.6692, 0.6589, 0.1627], ["Al", "1a", 0.744, 0.3687, 0.505], ["Al", "1a", 0.8243, 0.3295, 0.8465], ["Al", "1a", 0.8287, 0.8228, 0.3447], ["Al", "1a", 0.9233, 0.294, 0.1779], ["O", "1a", 0.0096, 0.2475, 0.0021], ["O", "1a", 0.0145, 0.2391, 0.5029], ["O", "1a", 0.1456, 0.904, 0.1723], ["O", "1a", 0.1682, 0.4164, 0.1891], ["O", "1a", 0.1678, 0.4046, 0.6833], ["O", "1a", 0.1694, 0.9242, 0.6612], ["O", "1a", 0.3206, 0.089, 0.843], ["O", "1a", 0.3272, 0.0814, 0.3427], ["O", "1a", 0.338, 0.5754, 0.8327], ["O", "1a", 0.3429, 0.5828, 0.3256], ["O", "1a", 0.4944, 0.7577, 0.0202], ["O", "1a", 0.504, 0.2407, 0.9958], ["O", "1a", 0.6619, 0.4175, 0.6837], ["O", "1a", 0.6679, 0.4205, 0.1813], ["O", "1a", 0.6804, 0.9111, 0.6662], ["O", "1a", 0.6897, 0.9046, 0.1726], ["O", "1a", 0.8415, 0.0676, 0.3468], ["O", "1a", 0.8399, 0.5764, 0.8219], ["O", "1a", 0.8477, 0.5951, 0.326], ["O", "1a", 0.9982, 0.7589, 0.5003], ["O", "1a", 1.0001, 0.7455, 0.0138], ["N", "1a", 0.4823, 0.2355, 0.5063], ["N", "1a", 0.5239, 0.7585, 0.506], ["N", "1a", 0.8615, 0.0944, 0.8359]], "relaxed_in": "r²SCAN", "starting_structure": "a calculated one from the Materials Project"}, "values": {"host_band_gap_eV": 5.87, "stable_charges": [2, 1, 0], "further_charges_may_be_stable": true, "transition_levels": [{"charges": "+2/+1", "above_valence_band_eV": 2.2, "below_conduction_band_eV": 3.67}, {"charges": "+1/0", "above_valence_band_eV": 2.8, "below_conduction_band_eV": 3.06}], "formation_energy_with_fermi_level_at_valence_band_top_eV": {"+2": -3.43, "+1": -1.23, "0": 1.58}, "formation_energy_with_fermi_level_in_mid_gap_eV": 1.58, "growth_for_these_energies": {"favours_the_defect": "most", "chemical_potentials_from_elements_at_0_K_eV": {"O": -5.51}, "in_equilibrium_with": ["the phases into which the crystal would decompose, in its place", "elemental Al", "solid Al₂O₃ from the Materials Project"]}, "opposite_growth": {"chemical_potentials_from_elements_at_0_K_eV": {"O": -4.03}, "in_equilibrium_with": ["the phases into which the crystal would decompose, in its place", "N₂ gas at 1000 K and 1 bar", "solid AlN from the Materials Project", "solid Al₂O₃ from the Materials Project"], "adds_to_formation_energy_eV": 1.49}, "unpaired_electrons": {"+2": 0, "+1": 1, "0": 0}, "capture_of_a_carrier": {"charge_before": 1, "captures": "electron", "zero_phonon_line_eV": 3.06, "relaxation_energy_eV": 1.42, "mean_phonon_energy_meV": 69, "huang_rhys_factor": 20.7, "classical_barrier_to_nonradiative_capture_eV": 0.48, "emission_peak_if_radiative_eV": 1.65, "emission_width_at_300_K_eV": 0.79}}, "ground_state": {"method": "r²SCAN", "program": "our DFT code", "energy_above_hull_meV_per_atom": 52, "magnetic_order": "none"}, "notes_on_the_results": {"notes": ["Charges from +2 to 0 were calculated, in a supercell of 82 atoms whose images lie 9.6 Å apart. There, at one mean-value k-point, away from Γ, VASP relaxed eight defect structures with PBEsol, and then, with r²SCAN, the best at each charge that the defect held. A relaxation stops, often at its first step in the second functional, once it is predicted to gain under 4 meV more in the first or 8 meV in the second, and that gain is counted. One that runs out of steps may have up to 50 meV left. The size correction (after Kumagai and Oba) uses a static permittivity of 8.9 to 9.5 by axis. Of three sites it is on the one that is lowest at a charge of +2, by 0.68 and 1.13 eV in PBEsol. Its other charges were started only there, and on another site its levels may differ. Of the 21 sites that O has, only three were calculated.", "Aligned by the mean electrostatic potential, HSE06's valence-band top lies 0.80 eV below r²SCAN's, and its conduction-band bottom 0.07 eV above r²SCAN's, whose gap is 4.99 eV with the supercell's settings. Unless it is said below, a deep level stays put while those edges move, so its depth changes by that edge's shift.", "At a charge of +2, its 3 nearest Al (at first 1.75 to 1.87 Å away) move by 0.2 to 0.7 Å outwards. At a charge of +1, with one unpaired electron and 31% of the atoms' spin on one Al, its 3 nearest Al (at first 1.75 to 1.87 Å away) move about 0.1 Å outwards. At a charge of 0, its 3 nearest Al (at first 1.75 to 1.87 Å away) move by up to 0.2 Å inwards.", "These energies put the crystal 52 meV per atom above its competing phases of other formulas, so it is taken as level with them, which narrows the chemical potentials' range or fixes them.", "At a charge of +1 the defect can capture an electron from the conduction-band bottom, which frees 3.06 eV. The atoms then move, by 2.0 amu^½ Å in mass-weighted distance, and give 1.42 eV to phonons, so the emission peaks at 1.65 eV. Of that relaxation, 0.44 eV is the correction for the cell's size, mostly for the ions' polarisation beyond it. The motion and its forces are only those within the cell. By the forces that set off that motion, the phonons' mean energy is 69 meV, and so the Huang–Rhys factor is 21. That makes the band 0.73 eV wide at half its height in the cold, and 0.79 eV at 300 K. The two states' parabolas cross 0.48 eV up, which is the classical barrier to capture without light. Any error in HSE06's gap passes into these energies. Stiff modes rule the phonons' mean energy, so the Huang–Rhys factor is a lower bound. In our tests in GaN, this method's emission peaks were 0.15 to 0.9 eV too low.", "No run was made at a negative charge, since the search stops where PBEsol shows no level of the defect's own for more electrons, so such a state isn't ruled out.", "A separate search, for the crystal's doping limits, found this defect lower, with a formation energy at the valence-band top of −3.70 eV at a charge of +3, though perhaps on another site. So a stable charge or a level may be missing or wrong here.", "N₂ and O₂ are taken as no richer than at 1000 K and 1 bar, and all else is at 0 K. With the Fermi level less than 1.71 eV above the valence-band top its energy is below zero, so it would form until it had pushed the Fermi level back. No growth is in equilibrium with so unstable a crystal. Its own atoms' chemical potentials are on average 0.05 eV higher than those that are used, and one element's may be many times that, which would shift the formation energies, but not the levels.", "HSE06 often makes so wide a gap too narrow, by a few tenths of an eV or, in the widest, by over 2 eV, so levels may lie further from one edge or both than is given, and one just inside the true gap may be missed. The edges' error also passes into the formation energies of charged states, and of those with a shallow or localised carrier."]}, "run_times": {"this_property": ["Our DFT code, r²SCAN single point (41 atoms, 36 k-points): 31 s on 4 vCPUs (Intel Xeon 6975P-C).", "Our DFT code, HSE06 single point with band energies (41 atoms, 16 k-points, bands at 2 k-points): 3.2 min on 16 vCPUs (AMD EPYC).", "Our DFT code, r²SCAN single point with band energies (41 atoms, 54 k-points, bands at 4 k-points): 38 s on 4 vCPUs (AMD EPYC 9R45).", "Our DFT code, r²SCAN DFPT Γ-point phonons, permittivity and Born charges with their ground state (41 atoms, 36 k-points, further k-points of its own for the field's response): 2.4 min on 16 vCPUs (AMD EPYC).", "pydefect, finite-size charge corrections, 9 runs: 2 to 3 s each on 4 vCPUs, summing to 22 s.", "Its runs, timed or not, include those on the perfect crystal, and any on an element, but not those behind its hull of competing phases."]}}